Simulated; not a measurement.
{"formula": "LaNi2Si", "space_group": "R-3m", "property": "surface energy and work function", "of": {"face": "(0 0 0 1)", "terminations": ["Ni, with Si at 0.47 Å beneath it as cut", "La, with Ni at 2.05 Å beneath it as cut"]}, "method": {"name": "r²SCAN on a slab", "program": "dft", "known_error": "In our r²SCAN tests, work functions were 0.2 eV too low on average and up to 0.7 (37 faces of 16 crystals), and five elements' mean surface energies within 21% of measurement; compounds' are untested."}, "notes": ["The slab has no spin, so any moment that Ni would take up at the face is left out.", "The surface stress is rough: in our test on one face of a metal, it went from 0.8 to 1.9 N/m with the mesh and the thickness.", "The cut breaks 29.1 La–Ni (2.99 to 3.08 Å) and 21.8 La–Si (3.42 Å) bonds per nm², for the two new faces together.", "The slab's two sides differ, so its energy and stress are their means, and any pair of numbers is in the order of the terminations.", "The slab is bare and stoichiometric. A learned potential (PET-OMat) chose its cut and starting positions, from which r²SCAN relaxed it, with its middle held. A reconstruction may have been missed, and no other thickness was tried."], "values": {"mean_surface_energy_J_per_m2": 1.43, "work_function_eV": [4.9, 3.13], "mean_tensile_surface_stress_averaged_over_directions_N_per_m": -0.1, "outer_atoms_move_out_from_slab_middle_A": [{"Ni": -0.2}, {"La": -0.23}]}, "structure": {"cell": {"a": 3.985, "c": 15.147}, "sites": [["La", "3a", 0, 0, 0], ["Ni", "6c", 0, 0, 0.1977], ["Si", "3b", 0, 0, 0.5]], "relaxed_in": "r²SCAN", "starting_structure": "a measured one from the Crystallography Open Database", "slab": {"atoms": 12, "thickness_A": 15.1, "surface_cell": {"a": 3.98, "b": 3.98, "gamma": 120.0}}}, "ground_state": {"method": "r²SCAN", "program": "dft", "energy_above_hull_meV_per_atom": 0, "magnetic_order": "none"}, "notes_on_the_results": {"notes": ["Another cut of this face gives 1.36 J/m²."]}, "run_times": {"this_property": ["The learned potential PET-OMat, first guess at the structure, which DFT may not use (4 atoms): 8 s on 4 vCPUs (AMD EPYC).", "The learned potential PET-OMat, screening and relaxations of candidate slabs, 3 runs (at most 112 atoms): from 23 s (1 face) to 81 s (14 faces) on 16 vCPUs (Intel Xeon), summing to 2.1 min.", "r²SCAN relaxation in a fixed cell, 5 runs (cell with vacuum): from 17 s (12 atoms, 100 k-points, 5 steps) to 99 s (40 atoms, 40 k-points, 7 steps) on 16 vCPUs (AMD EPYC), summing to 4.3 min.", "r²SCAN single point, 4 runs: from 27 s (4 atoms, 2,548 k-points) to 58 s (4 atoms, 3,920 k-points) on 4 vCPUs (AMD EPYC), summing to 2.7 min.", "r²SCAN single point, 6 runs: from 34 s (8 atoms, 1,456 k-points) to 79 s (40 atoms, 84 k-points, cell with vacuum) on 16 vCPUs (AMD EPYC), summing to 4.8 min.", "Together these used 3.2 vCPU-hours.", "These runs were for 5 cuts of its faces together."]}}